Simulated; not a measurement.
{"title": "Diffusion of Ni through β-W, as an interstitial", "series": ["Guests in β-W, between the sites", "Ni in elemental metals, between the sites"], "method": "Plane-wave PAW DFT in our DFT code, in a neutral periodic cell of the ideal crystal, of fixed size, at 0 K, with no zero-point energy or spin–orbit coupling. The learned potential PET-OMat-S 1.0 proposed starting structures, and gives none of the values. r²SCAN relaxed them with quicker settings: a 2×2×2 k-mesh, a smearing of 0.2 eV, coarser grids, larger cores for a host's late metals, and plane waves that fade out around 390 eV. r²SCAN's energies are single points at those structures, on a 5×5×5 mesh (interpolated from a coarser one) with that cutoff at 510 eV and a search for lower electronic and magnetic states, and are extrapolated from a smearing of 0.1 eV to none. PBEsol, RPBE and optB86b-vdW gave single points on the coarse mesh, with spin only where r²SCAN has moments and with those structures stretched to each one's own lattice, and take r²SCAN's correction for the mesh.", "search": "The potential found 6 forms and tried 22 paths between them. r²SCAN then made 11 relaxations, screened the saddles that could matter by single points, and made 3 climbing-image elastic bands, from bent starts. No saddle's vibrations were calculated. The search lets the guest push out a host atom that stays near, but adds no other defect to the ideal crystal. This is diffusion through the perfect lattice, while in a real film grain boundaries are often much faster.", "definitions": "The migration barrier is the highest saddle of the lowest path found on which the guest can travel without end, over the defect's lowest form. The highest saddle over the guest's own element is the solution energy plus the barrier. The guest comes from face-centred cubic Ni, whose atoms' moments, in μB, are 0.7 in r²SCAN, 0.6 in PBEsol, 0.7 in RPBE and 0.6 in optB86b-vdW. A relaxation volume is by how much the defect would swell a free crystal, and directions are on the conventional cell's three axes.", "known_errors": "Against measurements, the main method's activation energies, by the lower of both routes, were 24% off on average (0.28 eV, and at worst 56% too low, for Ni in Zr) for 5 fast diffusers in Ti and Zr. Differences between guests in one host were off by 0.26 eV, which is 26% of their mean size, and 6 of the 6 over 0.3 eV had the right sign. That misses our mark for the values. The barrier wasn't checked apart from the other terms. In tests, a final mesh 1.6 times as dense moved 9 barriers by 0.01 eV on average (0.4% of their size, and 0.03 eV at most), and 21 vacancies' formation energies by 0.03 eV on average (1.4% of their size, and 0.13 eV at most). Cells of twice the size moved 14 barriers by 0.09 eV on average (3.0% of their size, and 0.39 eV at most), and 12 vacancies' formation energies by 0.07 eV on average (2.3% of their size, and 0.29 eV at most). VASP in our DFT code's place moved 7 barriers by 0.01 eV on average (0.3% of their size, and 0.02 eV at most), and 4 vacancies' formation energies by 0.01 eV on average (0.3% of their size, and 0.02 eV at most). The search can miss a lower path or form. Of 53 routes that a test searched again, twice as hard and with other potentials, 4 ended with a saddle or a resting form over 0.1 eV lower, and 2 with one that much higher, by up to 23% of the barrier. ", "host": {"name": "β-W", "structure": "A15 (the β phase)", "space_group": "Pm-3n (223)", "r²SCAN lattice constants, Å": [5.054, 5.054, 5.054], "r²SCAN bulk modulus, GPa": 314, "supercell": "128 sites, at least 14.29 Å from their images"}, "values": {"migration barrier, eV": {"r²SCAN": 0.6, "PBEsol": 0.6, "RPBE": 0.59, "optB86b-vdW": 0.59}, "solution energy, eV": {"r²SCAN": 4.86, "PBEsol": 4.68, "RPBE": 4.62, "optB86b-vdW": 4.57}, "highest saddle over the guest's own element, eV": {"r²SCAN": 5.46, "PBEsol": 5.28, "RPBE": 5.2, "optB86b-vdW": 5.17}, "highest saddle over the guest on a host's site, eV": {"r²SCAN": 4.8, "PBEsol": 4.81, "RPBE": 4.66, "optB86b-vdW": 4.68}, "directions": "That barrier is for travel in all three dimensions.", "agreement": "r²SCAN, PBEsol, RPBE and optB86b-vdW put the migration barrier from 0.59 to 0.60 eV, a spread of 2% of r²SCAN's value."}, "rates": {"about": "Each is log₁₀ of a rate in s⁻¹, as ν exp(−E/kT) with that functional's energy. ν is 2.8 THz, the frequency in a sine-shaped well of the limiting hop's r²SCAN height, length and mass. That leaves out the entropy and the number of equivalent hops, which can add two or more decades, and an error of 0.1 eV is 0.75 decades at 400 °C.", "one interstitial's passages over the highest saddle": {"100 °C": {"r²SCAN": 4.3, "PBEsol": 4.4, "RPBE": 4.5, "optB86b-vdW": 4.4}, "400 °C": {"r²SCAN": 8.0, "PBEsol": 8.0, "RPBE": 8.1, "optB86b-vdW": 8.0}, "800 °C": {"r²SCAN": 9.6, "PBEsol": 9.6, "RPBE": 9.7, "optB86b-vdW": 9.7}}}, "the lowest form, in r²SCAN": {"form": "The guest lies off the sites, 1.78 Å from the nearest.", "guest's nearest atoms' distances, Å": {"W": [2.2, 2.2, 2.21, 2.33, 2.33]}, "guest's Bader charge, e": -0.9, "guest's Bader volume, Å³": 11.6, "guest's moment, μB": 0.0, "relaxation volume, Å³": 14.9, "atoms around the guest (x y z from it, Å)": "W -0.01 1.55 -1.56; W 1.55 -0.01 1.56; W -1.56 -1.56 0.00; W 1.34 -1.35 -1.35; W -1.35 1.34 1.35; W 1.25 2.52 1.28; W 2.52 1.25 -1.28; W -2.53 1.27 -1.26; W -1.27 -1.29 -2.52; W 1.27 -2.53 1.26; W -1.28 -1.27 2.53"}, "the highest saddle, in r²SCAN": {"on a hop in which": "the guest moves 2.51 Å", "guest's nearest atoms' distances, Å": {"W": [2.09, 2.21, 2.33, 2.33, 2.67]}, "guest's Bader charge, e": -0.81, "guest's Bader volume, Å³": 11.5, "guest's moment, μB": 0.0, "relaxation volume, Å³": 15.1, "atoms around the guest (x y z from it, Å)": "W 0.01 -0.26 -2.07; W 0.00 -1.58 1.54; W -1.32 1.20 1.49; W 1.33 1.20 1.49; W 0.00 2.35 -1.27; W -2.48 -1.44 0.02; W 2.49 -1.44 0.02; W -2.46 1.06 -1.24; W 2.47 1.06 -1.24; W 0.00 -2.70 -1.25"}, "path": {"about": "Energies here are r²SCAN's with the quicker settings, over form A, which is the lowest with the final ones. These hops can be repeated without end, and each round advances the guest by 2.53 Å along [1 0 0] on average.", "forms": {"A": {"energy, eV": 0.0, "form": "The guest lies off the sites, 1.78 Å from the nearest."}}, "hops": [{"from": "A", "to": "A", "in which": "the guest moves 2.51 Å", "top, eV": 0.61}]}, "run_times": ["r²SCAN relaxation of the perfect supercell, in our DFT code (128 atoms): 149 s on 16 vCPUs (AMD EPYC).", "r²SCAN single points at the full cutoff, on the fine mesh with a search for lower electronic states, and on the coarse mesh, in our DFT code, 3 runs (128 to 129 atoms): 748 to 1,571 s each on 32 vCPUs (Intel Xeon).", "single points in PBEsol, RPBE, optB86b-vdW, in our DFT code, 2 runs (128 to 129 atoms): 363 to 2,528 s each on 8 vCPUs (AMD EPYC, Intel Xeon).", "relaxations of a reference crystal or molecule in each functional, in our DFT code, 6 runs (1 to 8 atoms): 7 to 35 s each on 8 vCPUs (AMD EPYC).", "a search for forms and paths with the learned potential PET-OMat-S 1.0, which only proposes structures (129 atoms): 690 s on 8 vCPUs (Intel Xeon).", "a stretch of the search for the lowest path, which is many r²SCAN relaxations and elastic bands, in our DFT code, 2 runs (129 atoms): 2,631 to 2,977 s each on 16 vCPUs (AMD EPYC).", "r²SCAN single points at the full cutoff, on the fine mesh with a search for lower electronic states, and on the coarse mesh, in our DFT code (129 atoms): 9,530 s on 16 vCPUs (Intel Xeon)."]}